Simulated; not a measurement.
{"formula": "W2Mo6Cr", "space_group": "P-3m1", "property": "magnetic ground state among collinear orders", "method": {"name": "r²SCAN", "program": "dft", "known_error": "On metals of V to Ni other than oxides and halides in our tests, it told rightly whether a magnet has a net moment or is an antiferromagnet in 82 of 96, made strong magnets' net moments 14% too large on average, and gave moments to 13 of 22 that have no magnetic order. Its competing phases and elements may have used any of our builds. Put on one zero, their energies agreed within 0.13 meV per atom in nine of ten, but about one magnetic run in fifty ended in another state."}, "notes": ["The moments are spins alone, and a site's is that within a sphere whose radius is about 0.4 of its atom's shortest bond.", "A label such as Mo1 counts that element's sites, in the structure's order.", "The values with spin–orbit coupling rest on a further run, with no atom moved and the spins started along c. All the others leave it out.", "r²SCAN puts the magnetic metals Cr, Fe and Co too low in energy beside many of their compounds, so one that has been made can seem unstable, most of all where that element is among its competing phases.", "Plain r²SCAN's moments in the antiferromagnetic metals that we tested were about right where the measured ones are large, but 1 to 2 μB too high where those are about 2 μB or less. Plain r²SCAN also gives moments, small or large, to many metals that have no magnetic order."], "caution": "Some of these results are doubtful; see the notes after them.", "values": {"magnetic_order": "antiferromagnetic", "kind_of_order_is_decided_in_this_method": true, "net_moment_μB_per_formula_unit": 0.0, "site_moments_μB": {"W": [0.13, -0.13], "Mo1": [0.24, -0.24], "Mo2": [0.37, -0.37], "Mo3": [0.19, -0.19], "Cr": [1.35, -1.35]}, "with_spin_orbit": {"sizes_of_spin_moments_μB": {"Mo": {"from": 0.17, "to": 0.35}, "Cr": 1.29}}, "without_it_on_the_same_k_points": {"sizes_of_spin_moments_μB": {"Mo": {"from": 0.18, "to": 0.36}, "Cr": 1.31}}, "list_of_orders": [{"order": "parallel spins (0.9 μB on Cr)", "energy_meV_per_magnetic_atom": -11.8}, {"order": "no moments", "energy_meV_per_magnetic_atom": 0}]}, "structure": {"cell": {"a": 4.428, "c": 8.135}, "sites": [["W", "2d", "1/3", "2/3", 0.4427], ["Mo", "2c", 0, 0, 0.3306], ["Mo", "2d", "1/3", "2/3", 0.1087], ["Mo", "2d", "1/3", "2/3", 0.7824], ["Cr", "1a", 0, 0, 0]], "relaxed_in": "r²SCAN", "starting_structure": "a calculated one from the Alexandria database"}, "ground_state": {"method": "r²SCAN", "program": "dft", "energy_above_hull_meV_per_atom": 66}, "notes_on_the_results": {"notes": ["By their coarse meshes of k-points, the list's energies can be several meV off.", "Spins are parallel out to 7.67 Å, and opposed in all of the Cr–Cr pairs at 8.13 Å and in none at 8.86 Å. The spins form alternating (001) layers, 8.1 Å apart.", "This is the lowest state found from six collinear starts. The list's distances and energies, per Cr, are from rougher runs with fewer k-points, on the structure relaxed from parallel spins. With the two compared states relaxed and with the full k-points, this state lies 30 meV per Cr below parallel spins."]}}